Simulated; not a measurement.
{"material": "amorphous Ga₀.₆Hf₀.₄O₁.₇ on 4H-SiC", "family": "amorphous insulators on GaN and silicon carbide", "design": {"channel": "4H-SiC", "host": "Ga", "guest": "Hf", "share": 0.4, "nitrogen": 0}, "what": "one periodic stack of amorphous Ga₀.₆Hf₀.₄O₁.₇ and 4H-SiC(0001), with two interfaces", "formula": "Ga24Hf16C120H24O80Si120", "method": "Quenched from the melt with the learned potential PET-MAD, and partly relaxed in r²SCAN with the channel's inner planes held. The barriers use this stack's line-up, HSE06 edges for the channel, and dielectric-dependent PBE0 edges for the vibrating glass. The channel is two mirrored halves, whose backs are capped with hydrogen and face each other across a gap.", "check_against_measurements": {"summary": "Barriers for holes were compared with 18 photoemission values from three groups, mostly of simple oxides on GaN. A change of insulator within one group's values was 0.63 eV off, against 1.03 eV for predicting no change, but among the metal oxides alone it was hardly better than predicting no change. Barriers for electrons failed the same check (1.6 eV off, no better than no change), and oxynitrides, the interface's own dipole and the other properties are unchecked.", "properties": {"barrier for holes": {"bar": "missed, with an error in a change of 0.63 eV, where 0.5 was allowed and predicting no change gives 1.03", "least_change_taken_as_resolved": "0.65 eV"}}, "failed": {"barrier for electrons": "an error in a change of 1.63 eV, against a bar of 0.50 and 1.60 for predicting no change"}}, "known_limit": "Against 12 measured cases on GaN and SiC, ten of this method's conduction edges were within about 0.8 eV, as often high as low. MgO's was about 3 eV too low, and that of an oxide of Al and Ti 1.5 eV too high. So a change in the barrier for electrons between insulators was no better than predicting none.", "caveats": ["By our own rule, a cell is partly crystallised if its cations' strongest Bragg peak is over half a perfect crystal's. Glassy ones have 0.15 to 0.4 of it, and some lie between.", "The hybrid's gaps of these glasses can miss those of real films by about 2 eV either way. Silica's is 9.9 eV against a measured 8.9 (Afanas'ev and Stesmans, 2000), and MgO's barriers on GaN are 2.3 eV for holes and 0.1 for electrons, against a measured 1.2 and 2.8 (Supardan and colleagues, 2019)."], "quench_ps": 14.4, "partly_crystallised": false, "strongest_bragg_peak_of_the_cations": 0.225, "barriers_ev": {"electrons": -0.335, "holes": 2.527}, "r2scan_gap_at_one_k_point_ev": 2.341, "largest_force_left_ev_angstrom": 0.342, "structure_from_learned_potential": {"lattice_angstrom": [[9.228, 5.328, 0.0], [-9.228, 5.328, 0.0], [0.0, 0.0, 45.921]], "sites_fractional": [["Si", 0.9981, 0.5041, 0.5963], ["Si", 0.1665, 0.8371, 0.5962], ["Si", 0.9998, 0.0048, 0.5971], ["Si", 0.1683, 0.3377, 0.5975], ["Si", 0.3334, 0.6702, 0.597], ["Si", 0.3338, 0.1706, 0.5958], ["Si", 0.4993, 0.504, 0.5965], ["Si", 0.6665, 0.8397, 0.5988], ["Si", 0.4995, 0.0026, 0.5974], ["Si", 0.6684, 0.336, 0.5964], ["Si", 0.8287, 0.6677, 0.5981], ["Si", 0.8365, 0.1712, 0.5994], ["C", 0.1657, 0.6697, 0.5831], ["C", 0.3331, 0.0024, 0.5829], ["C", 0.1662, 0.1704, 0.5828], ["C", 0.3328, 0.5029, 0.5832], ["C", 0.4999, 0.8361, 0.5836], ["C", 0.5016, 0.337, 0.5831], ["C", 0.6657, 0.6717, 0.5837], ["C", 0.8339, 0.005, 0.5843], ["C", 0.6692, 0.1684, 0.584], ["C", 0.8331, 0.5038, 0.5828], ["C", 0.9981, 0.8355, 0.5841], ["C", 0.0003, 0.3368, 0.5842], ["Si", 0.1664, 0.6671, 0.5419], ["Si", 0.3333, 0.0001, 0.5419], ["Si", 0.1663, 0.1673, 0.542], ["Si", 0.3332, 0.5004, 0.5421], ["Si", 0.5002, 0.8337, 0.5424], ["Si", 0.5004, 0.334, 0.542], ["Si", 0.6665, 0.6678, 0.5425], ["Si", 0.8332, 0.0011, 0.5427], ["Si", 0.6675, 0.1666, 0.5425], ["Si", 0.8332, 0.5008, 0.542], ["Si", 0.9993, 0.8336, 0.5424], ["Si", 0.9997, 0.3334, 0.5425], ["C", 0.1667, 0.5, 0.5284], ["C", 0.3333, 0.8333, 0.5284], ["C", 0.1667, 1.0, 0.5284], ["C", 0.3333, 0.3333, 0.5284], ["C", 0.5, 0.6667, 0.5284], ["C", 0.5, 0.1667, 0.5284], ["C", 0.6667, 0.5, 0.5284], ["C", 0.8333, 0.8333, 0.5284], ["C", 0.6667, 1.0, 0.5284], ["C", 0.8333, 0.3333, 0.5284], ["C", 0.0, 0.6667, 0.5284], ["C", 0.0, 0.1667, 0.5284], ["Si", 0.1667, 0.5, 0.4871], ["Si", 0.3333, 0.8333, 0.4871], ["Si", 0.1667, 1.0, 0.4871], ["Si", 0.3333, 0.3333, 0.4871], ["Si", 0.5, 0.6667, 0.4871], ["Si", 0.5, 0.1667, 0.4871], ["Si", 0.6667, 0.5, 0.4871], ["Si", 0.8333, 0.8333, 0.4871], ["Si", 0.6667, 1.0, 0.4871], ["Si", 0.8333, 0.3333, 0.4871], ["Si", 0.0, 0.6667, 0.4871], ["Si", 0.0, 0.1667, 0.4871], ["C", 0.1667, 0.6667, 0.4734], ["C", 0.3333, 0.0, 0.4734], ["C", 0.1667, 0.1667, 0.4734], ["C", 0.3333, 0.5, 0.4734], ["C", 0.5, 0.8333, 0.4734], ["C", 0.5, 0.3333, 0.4734], ["C", 0.6667, 0.6667, 0.4734], ["C", 0.8333, 0.0, 0.4734], ["C", 0.6667, 0.1667, 0.4734], ["C", 0.8333, 0.5, 0.4734], ["C", 0.0, 0.8333, 0.4734], ["C", 0.0, 0.3333, 0.4734], ["Si", 0.1667, 0.6667, 0.4323], ["Si", 0.3333, 0.0, 0.4323], ["Si", 0.1667, 0.1667, 0.4323], ["Si", 0.3333, 0.5, 0.4323], ["Si", 0.5, 0.8333, 0.4323], ["Si", 0.5, 0.3333, 0.4323], ["Si", 0.6667, 0.6667, 0.4323], ["Si", 0.8333, 0.0, 0.4323], ["Si", 0.6667, 0.1667, 0.4323], ["Si", 0.8333, 0.5, 0.4323], ["Si", 0.0, 0.8333, 0.4323], ["Si", 0.0, 0.3333, 0.4323], ["C", 1.0, 0.5, 0.4187], ["C", 0.1667, 0.8333, 0.4187], ["C", 0.0, 0.0, 0.4187], ["C", 0.1667, 0.3333, 0.4187], ["C", 0.3333, 0.6667, 0.4187], ["C", 0.3333, 0.1667, 0.4187], ["C", 0.5, 0.5, 0.4187], ["C", 0.6667, 0.8333, 0.4187], ["C", 0.5, 1.0, 0.4187], ["C", 0.6667, 0.3333, 0.4187], ["C", 0.8333, 0.6667, 0.4187], ["C", 0.8333, 0.1667, 0.4187], ["Si", 1.0, 0.5, 0.3775], ["Si", 0.1667, 0.8333, 0.3775], ["Si", 0.0, 0.0, 0.3775], ["Si", 0.1667, 0.3333, 0.3775], ["Si", 0.3333, 0.6667, 0.3775], ["Si", 0.3333, 0.1667, 0.3775], ["Si", 0.5, 0.5, 0.3775], ["Si", 0.6667, 0.8333, 0.3775], ["Si", 0.5, 1.0, 0.3775], ["Si", 0.6667, 0.3333, 0.3775], ["Si", 0.8333, 0.6667, 0.3775], ["Si", 0.8333, 0.1667, 0.3775], ["C", 0.1667, 0.6667, 0.3637], ["C", 0.3333, 0.0, 0.3637], ["C", 0.1667, 0.1667, 0.3637], ["C", 0.3333, 0.5, 0.3637], ["C", 0.5, 0.8333, 0.3637], ["C", 0.5, 0.3333, 0.3637], ["C", 0.6667, 0.6667, 0.3637], ["C", 0.8333, 0.0, 0.3637], ["C", 0.6667, 0.1667, 0.3637], ["C", 0.8333, 0.5, 0.3637], ["C", 0.0, 0.8333, 0.3637], ["C", 0.0, 0.3333, 0.3637], ["H", 0.1667, 0.6667, 0.3404], ["H", 0.3333, 0.0, 0.3404], ["H", 0.1667, 0.1667, 0.3404], ["H", 0.3333, 0.5, 0.3404], ["H", 0.5, 0.8333, 0.3404], ["H", 0.5, 0.3333, 0.3404], ["H", 0.6667, 0.6667, 0.3404], ["H", 0.8333, 0.0, 0.3404], ["H", 0.6667, 0.1667, 0.3404], ["H", 0.8333, 0.5, 0.3404], ["H", 0.0, 0.8333, 0.3404], ["H", 0.0, 0.3333, 0.3404], ["Si", 0.0031, 0.5002, 0.9993], ["Si", 0.1654, 0.8347, 0.9995], ["Si", 0.9978, 0.003, 0.9992], ["Si", 0.1692, 0.3367, 0.9999], ["Si", 0.3335, 0.6691, 0.0002], ["Si", 0.3316, 0.1669, 0.0], ["Si", 0.5008, 0.5004, 0.9988], ["Si", 0.6663, 0.835, 0.9992], ["Si", 0.497, 0.9996, 0.0002], ["Si", 0.6636, 0.3295, 0.9989], ["Si", 0.8333, 0.668, 0.998], ["Si", 0.8351, 0.1699, 0.0027], ["C", 0.1659, 0.6671, 0.0135], ["C", 0.3323, 0.0004, 0.014], ["C", 0.1659, 0.1682, 0.0131], ["C", 0.3357, 0.5031, 0.0134], ["C", 0.4997, 0.8346, 0.0132], ["C", 0.5009, 0.3342, 0.0131], ["C", 0.6669, 0.6681, 0.0126], ["C", 0.8316, 0.0005, 0.0143], ["C", 0.6644, 0.1659, 0.0138], ["C", 0.8329, 0.4984, 0.0117], ["C", 0.9988, 0.8351, 0.0126], ["C", 0.0025, 0.336, 0.0144], ["Si", 0.1663, 0.6665, 0.0546], ["Si", 0.333, 0.9999, 0.0548], ["Si", 0.1664, 0.1667, 0.0545], ["Si", 0.3339, 0.5006, 0.0546], ["Si", 0.4999, 0.8335, 0.0547], ["Si", 0.5005, 0.3337, 0.0544], ["Si", 0.6668, 0.667, 0.0541], ["Si", 0.833, 0.9996, 0.055], ["Si", 0.6656, 0.1665, 0.055], ["Si", 0.8331, 0.4997, 0.054], ["Si", 0.9997, 0.8337, 0.0541], ["Si", 0.001, 0.3342, 0.0551], ["C", 0.1667, 0.5, 0.0684], ["C", 0.3333, 0.8333, 0.0684], ["C", 0.1667, 1.0, 0.0684], ["C", 0.3333, 0.3333, 0.0684], ["C", 0.5, 0.6667, 0.0684], ["C", 0.5, 0.1667, 0.0684], ["C", 0.6667, 0.5, 0.0684], ["C", 0.8333, 0.8333, 0.0684], ["C", 0.6667, 1.0, 0.0684], ["C", 0.8333, 0.3333, 0.0684], ["C", 0.0, 0.6667, 0.0684], ["C", 0.0, 0.1667, 0.0684], ["Si", 0.1667, 0.5, 0.1097], ["Si", 0.3333, 0.8333, 0.1097], ["Si", 0.1667, 1.0, 0.1097], ["Si", 0.3333, 0.3333, 0.1097], ["Si", 0.5, 0.6667, 0.1097], ["Si", 0.5, 0.1667, 0.1097], ["Si", 0.6667, 0.5, 0.1097], ["Si", 0.8333, 0.8333, 0.1097], ["Si", 0.6667, 1.0, 0.1097], ["Si", 0.8333, 0.3333, 0.1097], ["Si", 0.0, 0.6667, 0.1097], ["Si", 0.0, 0.1667, 0.1097], ["C", 0.1667, 0.6667, 0.1234], ["C", 0.3333, 0.0, 0.1234], ["C", 0.1667, 0.1667, 0.1234], ["C", 0.3333, 0.5, 0.1234], ["C", 0.5, 0.8333, 0.1234], ["C", 0.5, 0.3333, 0.1234], ["C", 0.6667, 0.6667, 0.1234], ["C", 0.8333, 0.0, 0.1234], ["C", 0.6667, 0.1667, 0.1234], ["C", 0.8333, 0.5, 0.1234], ["C", 0.0, 0.8333, 0.1234], ["C", 0.0, 0.3333, 0.1234], ["Si", 0.1667, 0.6667, 0.1645], ["Si", 0.3333, 0.0, 0.1645], ["Si", 0.1667, 0.1667, 0.1645], ["Si", 0.3333, 0.5, 0.1645], ["Si", 0.5, 0.8333, 0.1645], ["Si", 0.5, 0.3333, 0.1645], ["Si", 0.6667, 0.6667, 0.1645], ["Si", 0.8333, 0.0, 0.1645], ["Si", 0.6667, 0.1667, 0.1645], ["Si", 0.8333, 0.5, 0.1645], ["Si", 0.0, 0.8333, 0.1645], ["Si", 0.0, 0.3333, 0.1645], ["C", 1.0, 0.5, 0.1781], ["C", 0.1667, 0.8333, 0.1781], ["C", 0.0, 0.0, 0.1781], ["C", 0.1667, 0.3333, 0.1781], ["C", 0.3333, 0.6667, 0.1781], ["C", 0.3333, 0.1667, 0.1781], ["C", 0.5, 0.5, 0.1781], ["C", 0.6667, 0.8333, 0.1781], ["C", 0.5, 1.0, 0.1781], ["C", 0.6667, 0.3333, 0.1781], ["C", 0.8333, 0.6667, 0.1781], ["C", 0.8333, 0.1667, 0.1781], ["Si", 1.0, 0.5, 0.2193], ["Si", 0.1667, 0.8333, 0.2193], ["Si", 0.0, 0.0, 0.2193], ["Si", 0.1667, 0.3333, 0.2193], ["Si", 0.3333, 0.6667, 0.2193], ["Si", 0.3333, 0.1667, 0.2193], ["Si", 0.5, 0.5, 0.2193], ["Si", 0.6667, 0.8333, 0.2193], ["Si", 0.5, 1.0, 0.2193], ["Si", 0.6667, 0.3333, 0.2193], ["Si", 0.8333, 0.6667, 0.2193], ["Si", 0.8333, 0.1667, 0.2193], ["C", 0.1667, 0.6667, 0.2331], ["C", 0.3333, 0.0, 0.2331], ["C", 0.1667, 0.1667, 0.2331], ["C", 0.3333, 0.5, 0.2331], ["C", 0.5, 0.8333, 0.2331], ["C", 0.5, 0.3333, 0.2331], ["C", 0.6667, 0.6667, 0.2331], ["C", 0.8333, 0.0, 0.2331], ["C", 0.6667, 0.1667, 0.2331], ["C", 0.8333, 0.5, 0.2331], ["C", 0.0, 0.8333, 0.2331], ["C", 0.0, 0.3333, 0.2331], ["H", 0.1667, 0.6667, 0.2564], ["H", 0.3333, 0.0, 0.2564], ["H", 0.1667, 0.1667, 0.2564], ["H", 0.3333, 0.5, 0.2564], ["H", 0.5, 0.8333, 0.2564], ["H", 0.5, 0.3333, 0.2564], ["H", 0.6667, 0.6667, 0.2564], ["H", 0.8333, 0.0, 0.2564], ["H", 0.6667, 0.1667, 0.2564], ["H", 0.8333, 0.5, 0.2564], ["H", 0.0, 0.8333, 0.2564], ["H", 0.0, 0.3333, 0.2564], ["O", 0.1772, 0.3577, 0.9647], ["Ga", 0.6712, 0.6109, 0.8692], ["O", 0.3287, 0.5173, 0.6887], ["O", 0.168, 0.1895, 0.677], ["O", 0.327, 0.1669, 0.6311], ["O", 0.4747, 0.2791, 0.9116], ["O", 0.3891, 0.5064, 0.7915], ["O", 0.6704, 0.8514, 0.9634], ["O", 0.1975, 0.7188, 0.7946], ["O", 0.5473, 0.1834, 0.8522], ["O", 0.0371, 0.4028, 0.7849], ["O", 0.6605, 0.6067, 0.9086], ["Hf", 0.8413, 0.3398, 0.9354], ["Ga", 0.4969, 0.4519, 0.9266], ["Hf", 0.1586, 0.7858, 0.8813], ["O", 0.1664, 0.9837, 0.8707], ["O", 0.3328, 0.8879, 0.8528], ["O", 0.975, 0.0782, 0.852], ["Ga", 0.6677, 0.0082, 0.7739], ["Ga", 0.8937, 0.9518, 0.7303], ["O", 0.3953, 0.1866, 0.7353], ["Ga", 0.1694, 0.6704, 0.6493], ["O", 0.6848, 0.342, 0.6317], ["Hf", 0.9343, 0.2151, 0.8791], ["O", 0.486, 0.9983, 0.9635], ["O", 0.9085, 0.0215, 0.9031], ["Ga", 0.1494, 0.2026, 0.8372], ["Hf", 0.7088, 0.3107, 0.8281], ["Ga", 0.6796, 0.869, 0.6727], ["O", 0.6556, 0.2001, 0.6853], ["Hf", 0.5678, 0.3129, 0.7067], ["O", 0.8248, 0.777, 0.8553], ["Ga", 0.9693, 0.9287, 0.8779], ["O", 0.1688, 0.1972, 0.7977], ["O", 0.4958, 0.559, 0.85], ["O", 0.6743, 0.6412, 0.7907], ["O", 0.0159, 0.8712, 0.8037], ["O", 0.8305, 0.4806, 0.9118], ["O", 0.9906, 0.7935, 0.9039], ["Hf", 0.3846, 0.8041, 0.7263], ["O", 0.2201, 0.5986, 0.7411], ["O", 0.8546, 0.0071, 0.6906], ["O", 0.6457, 0.6886, 0.6831], ["O", 0.3576, 0.0659, 0.6844], ["Ga", 0.5032, 0.0333, 0.6701], ["O", 0.0306, 0.6647, 0.851], ["O", 0.4856, 0.3952, 0.679], ["O", 0.1544, 0.6554, 0.6887], ["O", 0.1705, 0.3396, 0.6333], ["O", 0.6522, 0.1476, 0.7965], ["Ga", 0.6624, 0.5549, 0.6581], ["Ga", 0.0606, 0.7298, 0.7121], ["O", 0.8397, 0.1811, 0.9668], ["Ga", 0.3163, 0.8412, 0.9427], ["O", 0.0108, 0.4887, 0.9629], ["O", 0.5697, 0.4869, 0.7325], ["Ga", 0.3276, 0.4354, 0.8702], ["Ga", 0.1412, 0.0193, 0.7824], ["O", 0.1698, 0.8335, 0.9643], ["O", 0.9989, 0.5136, 0.633], ["O", 0.5089, 0.9868, 0.7507], ["Hf", 0.762, 0.5721, 0.7549], ["Hf", 0.5147, 0.184, 0.7691], ["O", 0.7637, 0.4816, 0.6842], ["Ga", 0.0571, 0.5728, 0.7717], ["O", 0.8305, 0.6662, 0.9631], ["Ga", 0.8466, 0.6478, 0.9249], ["O", 0.0076, 0.0127, 0.6331], ["Ga", 0.5325, 0.6871, 0.7779], ["Ga", 0.5015, 0.579, 0.7095], ["O", 0.6567, 0.305, 0.9621], ["Ga", 0.1534, 0.4616, 0.7085], ["Hf", 0.8239, 0.0171, 0.9418], ["O", 0.3691, 0.997, 0.9139], ["O", 0.7054, 0.4998, 0.8416], ["Hf", 0.9054, 0.6908, 0.8237], ["O", 0.5132, 0.717, 0.7389], ["O", 0.8446, 0.282, 0.8512], ["O", 0.8246, 0.0209, 0.7589], ["O", 0.671, 0.8565, 0.6336], ["O", 0.4934, 0.5022, 0.6322], ["O", 0.9803, 0.0134, 0.9641], ["O", 0.8321, 0.759, 0.7364], ["Ga", 0.3231, 0.38, 0.6594], ["O", 0.853, 0.188, 0.6363], ["O", 0.3231, 0.0311, 0.7911], ["Hf", 0.2011, 0.5042, 0.9356], ["O", 0.0923, 0.029, 0.7441], ["O", 0.6806, 0.3377, 0.7449], ["O", 0.3257, 0.2638, 0.8571], ["O", 0.5437, 0.3305, 0.7994], ["O", 0.3471, 0.4757, 0.9094], ["O", 0.2325, 0.8618, 0.7327], ["Hf", 0.8282, 0.3593, 0.6623], ["Hf", 0.1719, 0.0189, 0.6572], ["O", 0.1434, 0.3595, 0.8568], ["O", 0.3292, 0.6789, 0.9638], ["O", 0.8677, 0.5389, 0.7926], ["O", 0.5314, 0.8423, 0.7967], ["O", 0.0295, 0.3702, 0.9114], ["O", 0.7716, 0.1544, 0.9125], ["O", 0.5128, 0.881, 0.6888], ["O", 0.1658, 0.8356, 0.6332], ["O", 0.2259, 0.695, 0.9132], ["O", 0.4991, 0.5001, 0.9637], ["Ga", 0.9884, 0.1751, 0.6655], ["O", 0.1582, 0.3243, 0.7326], ["Hf", 0.3833, 0.1252, 0.8776], ["Hf", 0.3595, 0.8798, 0.8104], ["Ga", 0.467, 0.1528, 0.9431], ["O", 0.3211, 0.6697, 0.6324], ["O", 0.9581, 0.5938, 0.7394], ["O", 0.0711, 0.8865, 0.6925], ["Hf", 0.1879, 0.3683, 0.7727], ["Ga", 0.2324, 0.0285, 0.7193], ["O", 0.9934, 0.3426, 0.6838], ["Ga", 0.5325, 0.4838, 0.8144], ["O", 0.3351, 0.1693, 0.9649], ["O", 0.8158, 0.6593, 0.6332], ["O", 0.4947, 0.0028, 0.6323]]}, "structure_after_r2scan": {"lattice_angstrom": [[9.228, 5.328, 0.0], [-9.228, 5.328, 0.0], [0.0, 0.0, 45.921]], "sites_fractional": [["Si", 0.9987, 0.5021, 0.5965], ["Si", 0.1663, 0.8353, 0.5959], ["Si", 0.0004, 0.0028, 0.597], ["Si", 0.168, 0.3352, 0.5969], ["Si", 0.3334, 0.6686, 0.5972], ["Si", 0.3342, 0.1693, 0.5959], ["Si", 0.5001, 0.5015, 0.5963], ["Si", 0.6664, 0.8363, 0.5984], ["Si", 0.4992, 0.0003, 0.5971], ["Si", 0.6692, 0.3341, 0.5966], ["Si", 0.8293, 0.6653, 0.5981], ["Si", 0.8357, 0.1679, 0.5984], ["C", 0.1657, 0.6681, 0.5833], ["C", 0.333, 0.0012, 0.583], ["C", 0.1665, 0.1682, 0.5827], ["C", 0.3336, 0.5018, 0.5834], ["C", 0.5, 0.8342, 0.5836], ["C", 0.5022, 0.3347, 0.5832], ["C", 0.6661, 0.6693, 0.5837], ["C", 0.8341, 0.0022, 0.5842], ["C", 0.6684, 0.1665, 0.584], ["C", 0.8337, 0.5018, 0.583], ["C", 0.9981, 0.8338, 0.5842], ["C", 0.0001, 0.3351, 0.584], ["Si", 0.1663, 0.6668, 0.5419], ["Si", 0.3332, 0.0, 0.5419], ["Si", 0.1664, 0.1668, 0.5419], ["Si", 0.3335, 0.5004, 0.5421], ["Si", 0.5001, 0.8332, 0.5424], ["Si", 0.5006, 0.3335, 0.542], ["Si", 0.6665, 0.6673, 0.5424], ["Si", 0.8333, 0.0006, 0.5425], ["Si", 0.6674, 0.1663, 0.5424], ["Si", 0.8334, 0.5004, 0.542], ["Si", 0.9992, 0.8332, 0.5424], ["Si", 0.9996, 0.3333, 0.5423], ["C", 0.1667, 0.5, 0.5284], ["C", 0.3333, 0.8333, 0.5284], ["C", 0.1667, 1.0, 0.5284], ["C", 0.3333, 0.3333, 0.5284], ["C", 0.5, 0.6667, 0.5284], ["C", 0.5, 0.1667, 0.5284], ["C", 0.6667, 0.5, 0.5284], ["C", 0.8333, 0.8333, 0.5284], ["C", 0.6667, 1.0, 0.5284], ["C", 0.8333, 0.3333, 0.5284], ["C", 0.0, 0.6667, 0.5284], ["C", 0.0, 0.1667, 0.5284], ["Si", 0.1667, 0.5, 0.4871], ["Si", 0.3333, 0.8333, 0.4871], ["Si", 0.1667, 1.0, 0.4871], ["Si", 0.3333, 0.3333, 0.4871], ["Si", 0.5, 0.6667, 0.4871], ["Si", 0.5, 0.1667, 0.4871], ["Si", 0.6667, 0.5, 0.4871], ["Si", 0.8333, 0.8333, 0.4871], ["Si", 0.6667, 1.0, 0.4871], ["Si", 0.8333, 0.3333, 0.4871], ["Si", 0.0, 0.6667, 0.4871], ["Si", 0.0, 0.1667, 0.4871], ["C", 0.1667, 0.6667, 0.4734], ["C", 0.3333, 0.0, 0.4734], ["C", 0.1667, 0.1667, 0.4734], ["C", 0.3333, 0.5, 0.4734], ["C", 0.5, 0.8333, 0.4734], ["C", 0.5, 0.3333, 0.4734], ["C", 0.6667, 0.6667, 0.4734], ["C", 0.8333, 0.0, 0.4734], ["C", 0.6667, 0.1667, 0.4734], ["C", 0.8333, 0.5, 0.4734], ["C", 0.0, 0.8333, 0.4734], ["C", 0.0, 0.3333, 0.4734], ["Si", 0.1667, 0.6667, 0.4323], ["Si", 0.3333, 0.0, 0.4323], ["Si", 0.1667, 0.1667, 0.4323], ["Si", 0.3333, 0.5, 0.4323], ["Si", 0.5, 0.8333, 0.4323], ["Si", 0.5, 0.3333, 0.4323], ["Si", 0.6667, 0.6667, 0.4323], ["Si", 0.8333, 0.0, 0.4323], ["Si", 0.6667, 0.1667, 0.4323], ["Si", 0.8333, 0.5, 0.4323], ["Si", 0.0, 0.8333, 0.4323], ["Si", 0.0, 0.3333, 0.4323], ["C", 1.0, 0.5, 0.4187], ["C", 0.1667, 0.8333, 0.4187], ["C", 0.0, 0.0, 0.4187], ["C", 0.1667, 0.3333, 0.4187], ["C", 0.3333, 0.6667, 0.4187], ["C", 0.3333, 0.1667, 0.4187], ["C", 0.5, 0.5, 0.4187], ["C", 0.6667, 0.8333, 0.4187], ["C", 0.5, 1.0, 0.4187], ["C", 0.6667, 0.3333, 0.4187], ["C", 0.8333, 0.6667, 0.4187], ["C", 0.8333, 0.1667, 0.4187], ["Si", 1.0, 0.5, 0.3775], ["Si", 0.1667, 0.8333, 0.3775], ["Si", 0.0, 0.0, 0.3775], ["Si", 0.1667, 0.3333, 0.3775], ["Si", 0.3333, 0.6667, 0.3775], ["Si", 0.3333, 0.1667, 0.3775], ["Si", 0.5, 0.5, 0.3775], ["Si", 0.6667, 0.8333, 0.3775], ["Si", 0.5, 1.0, 0.3775], ["Si", 0.6667, 0.3333, 0.3775], ["Si", 0.8333, 0.6667, 0.3775], ["Si", 0.8333, 0.1667, 0.3775], ["C", 0.1667, 0.6667, 0.3637], ["C", 0.3333, 0.0, 0.3637], ["C", 0.1667, 0.1667, 0.3637], ["C", 0.3333, 0.5, 0.3637], ["C", 0.5, 0.8333, 0.3637], ["C", 0.5, 0.3333, 0.3637], ["C", 0.6667, 0.6667, 0.3637], ["C", 0.8333, 0.0, 0.3637], ["C", 0.6667, 0.1667, 0.3637], ["C", 0.8333, 0.5, 0.3637], ["C", 0.0, 0.8333, 0.3637], ["C", 0.0, 0.3333, 0.3637], ["H", 0.1667, 0.6667, 0.3404], ["H", 0.3333, 0.0, 0.3404], ["H", 0.1667, 0.1667, 0.3404], ["H", 0.3333, 0.5, 0.3404], ["H", 0.5, 0.8333, 0.3404], ["H", 0.5, 0.3333, 0.3404], ["H", 0.6667, 0.6667, 0.3404], ["H", 0.8333, 0.0, 0.3404], ["H", 0.6667, 0.1667, 0.3404], ["H", 0.8333, 0.5, 0.3404], ["H", 0.0, 0.8333, 0.3404], ["H", 0.0, 0.3333, 0.3404], ["Si", 0.0023, 0.4966, 0.999], ["Si", 0.1655, 0.8319, 0.9994], ["Si", 0.9983, 0.0001, 0.9995], ["Si", 0.1687, 0.3333, 0.0002], ["Si", 0.3328, 0.6655, 0.0002], ["Si", 0.3315, 0.1642, 0.0001], ["Si", 0.5002, 0.4975, 0.9989], ["Si", 0.6652, 0.8314, 0.9996], ["Si", 0.4966, 0.9965, 0.0007], ["Si", 0.6638, 0.3267, 0.999], ["Si", 0.8329, 0.6654, 0.9977], ["Si", 0.8343, 0.1661, 0.0026], ["C", 0.1653, 0.6642, 0.0133], ["C", 0.3318, 0.998, 0.0141], ["C", 0.1659, 0.1656, 0.0132], ["C", 0.3353, 0.5003, 0.0134], ["C", 0.4989, 0.8314, 0.0133], ["C", 0.5008, 0.3317, 0.013], ["C", 0.6667, 0.6651, 0.0125], ["C", 0.8315, 0.9977, 0.0143], ["C", 0.6646, 0.1634, 0.0138], ["C", 0.8329, 0.4965, 0.0113], ["C", 0.9986, 0.8321, 0.0124], ["C", 0.0016, 0.3328, 0.0142], ["Si", 0.166, 0.6658, 0.0545], ["Si", 0.3328, 0.9995, 0.0548], ["Si", 0.1664, 0.1663, 0.0546], ["Si", 0.3339, 0.5003, 0.0546], ["Si", 0.4997, 0.8328, 0.0548], ["Si", 0.5005, 0.3333, 0.0544], ["Si", 0.6668, 0.6665, 0.0541], ["Si", 0.8329, 0.9991, 0.0551], ["Si", 0.6656, 0.166, 0.055], ["Si", 0.8331, 0.4993, 0.0539], ["Si", 0.9996, 0.8331, 0.0541], ["Si", 0.0008, 0.3337, 0.0551], ["C", 0.1667, 0.5, 0.0684], ["C", 0.3333, 0.8333, 0.0684], ["C", 0.1667, 1.0, 0.0684], ["C", 0.3333, 0.3333, 0.0684], ["C", 0.5, 0.6667, 0.0684], ["C", 0.5, 0.1667, 0.0684], ["C", 0.6667, 0.5, 0.0684], ["C", 0.8333, 0.8333, 0.0684], ["C", 0.6667, 1.0, 0.0684], ["C", 0.8333, 0.3333, 0.0684], ["C", 0.0, 0.6667, 0.0684], ["C", 0.0, 0.1667, 0.0684], ["Si", 0.1667, 0.5, 0.1097], ["Si", 0.3333, 0.8333, 0.1097], ["Si", 0.1667, 1.0, 0.1097], ["Si", 0.3333, 0.3333, 0.1097], ["Si", 0.5, 0.6667, 0.1097], ["Si", 0.5, 0.1667, 0.1097], ["Si", 0.6667, 0.5, 0.1097], ["Si", 0.8333, 0.8333, 0.1097], ["Si", 0.6667, 1.0, 0.1097], ["Si", 0.8333, 0.3333, 0.1097], ["Si", 0.0, 0.6667, 0.1097], ["Si", 0.0, 0.1667, 0.1097], ["C", 0.1667, 0.6667, 0.1234], ["C", 0.3333, 0.0, 0.1234], ["C", 0.1667, 0.1667, 0.1234], ["C", 0.3333, 0.5, 0.1234], ["C", 0.5, 0.8333, 0.1234], ["C", 0.5, 0.3333, 0.1234], ["C", 0.6667, 0.6667, 0.1234], ["C", 0.8333, 0.0, 0.1234], ["C", 0.6667, 0.1667, 0.1234], ["C", 0.8333, 0.5, 0.1234], ["C", 0.0, 0.8333, 0.1234], ["C", 0.0, 0.3333, 0.1234], ["Si", 0.1667, 0.6667, 0.1645], ["Si", 0.3333, 0.0, 0.1645], ["Si", 0.1667, 0.1667, 0.1645], ["Si", 0.3333, 0.5, 0.1645], ["Si", 0.5, 0.8333, 0.1645], ["Si", 0.5, 0.3333, 0.1645], ["Si", 0.6667, 0.6667, 0.1645], ["Si", 0.8333, 0.0, 0.1645], ["Si", 0.6667, 0.1667, 0.1645], ["Si", 0.8333, 0.5, 0.1645], ["Si", 0.0, 0.8333, 0.1645], ["Si", 0.0, 0.3333, 0.1645], ["C", 1.0, 0.5, 0.1781], ["C", 0.1667, 0.8333, 0.1781], ["C", 0.0, 0.0, 0.1781], ["C", 0.1667, 0.3333, 0.1781], ["C", 0.3333, 0.6667, 0.1781], ["C", 0.3333, 0.1667, 0.1781], ["C", 0.5, 0.5, 0.1781], ["C", 0.6667, 0.8333, 0.1781], ["C", 0.5, 1.0, 0.1781], ["C", 0.6667, 0.3333, 0.1781], ["C", 0.8333, 0.6667, 0.1781], ["C", 0.8333, 0.1667, 0.1781], ["Si", 1.0, 0.5, 0.2193], ["Si", 0.1667, 0.8333, 0.2193], ["Si", 0.0, 0.0, 0.2193], ["Si", 0.1667, 0.3333, 0.2193], ["Si", 0.3333, 0.6667, 0.2193], ["Si", 0.3333, 0.1667, 0.2193], ["Si", 0.5, 0.5, 0.2193], ["Si", 0.6667, 0.8333, 0.2193], ["Si", 0.5, 1.0, 0.2193], ["Si", 0.6667, 0.3333, 0.2193], ["Si", 0.8333, 0.6667, 0.2193], ["Si", 0.8333, 0.1667, 0.2193], ["C", 0.1667, 0.6667, 0.2331], ["C", 0.3333, 0.0, 0.2331], ["C", 0.1667, 0.1667, 0.2331], ["C", 0.3333, 0.5, 0.2331], ["C", 0.5, 0.8333, 0.2331], ["C", 0.5, 0.3333, 0.2331], ["C", 0.6667, 0.6667, 0.2331], ["C", 0.8333, 0.0, 0.2331], ["C", 0.6667, 0.1667, 0.2331], ["C", 0.8333, 0.5, 0.2331], ["C", 0.0, 0.8333, 0.2331], ["C", 0.0, 0.3333, 0.2331], ["H", 0.1667, 0.6667, 0.2564], ["H", 0.3333, 0.0, 0.2564], ["H", 0.1667, 0.1667, 0.2564], ["H", 0.3333, 0.5, 0.2564], ["H", 0.5, 0.8333, 0.2564], ["H", 0.5, 0.3333, 0.2564], ["H", 0.6667, 0.6667, 0.2564], ["H", 0.8333, 0.0, 0.2564], ["H", 0.6667, 0.1667, 0.2564], ["H", 0.8333, 0.5, 0.2564], ["H", 0.0, 0.8333, 0.2564], ["H", 0.0, 0.3333, 0.2564], ["O", 0.1768, 0.3506, 0.9648], ["Ga", 0.6618, 0.5874, 0.8681], ["O", 0.3315, 0.5033, 0.6855], ["O", 0.1706, 0.1828, 0.676], ["O", 0.3277, 0.1695, 0.6316], ["O", 0.4758, 0.2712, 0.9124], ["O", 0.3756, 0.4484, 0.789], ["O", 0.6681, 0.8445, 0.9637], ["O", 0.1979, 0.6607, 0.7928], ["O", 0.535, 0.1449, 0.8526], ["O", 0.0522, 0.3496, 0.7789], ["O", 0.657, 0.5933, 0.9076], ["Hf", 0.8407, 0.3274, 0.9353], ["Ga", 0.4947, 0.4438, 0.927], ["Hf", 0.1584, 0.7605, 0.8796], ["O", 0.1737, 0.962, 0.8686], ["O", 0.3207, 0.8202, 0.8503], ["O", 0.9718, 0.0498, 0.8529], ["Ga", 0.6544, 0.9584, 0.7699], ["Ga", 0.9025, 0.9183, 0.7265], ["O", 0.3941, 0.1673, 0.7365], ["Ga", 0.1692, 0.6699, 0.6497], ["O", 0.6877, 0.3412, 0.6321], ["Hf", 0.9301, 0.1915, 0.8795], ["O", 0.4848, 0.9923, 0.9639], ["O", 0.8994, 0.9947, 0.9032], ["Ga", 0.1501, 0.1703, 0.8397], ["Hf", 0.6977, 0.2689, 0.8262], ["Ga", 0.6783, 0.8484, 0.6722], ["O", 0.6587, 0.1836, 0.6847], ["Hf", 0.5632, 0.288, 0.7061], ["O", 0.8247, 0.7452, 0.8539], ["Ga", 0.9644, 0.9019, 0.8777], ["O", 0.1641, 0.133, 0.8016], ["O", 0.4888, 0.5384, 0.8481], ["O", 0.6604, 0.5956, 0.7885], ["O", 0.9972, 0.7927, 0.7979], ["O", 0.8264, 0.4674, 0.9119], ["O", 0.9907, 0.7752, 0.9028], ["Hf", 0.3587, 0.7677, 0.7212], ["O", 0.2084, 0.5639, 0.7343], ["O", 0.8567, 0.9864, 0.6891], ["O", 0.6503, 0.6711, 0.683], ["O", 0.3642, 0.0561, 0.6853], ["Ga", 0.5055, 0.016, 0.6698], ["O", 0.0201, 0.6232, 0.8523], ["O", 0.4867, 0.3793, 0.6791], ["O", 0.1658, 0.6875, 0.6888], ["O", 0.169, 0.3323, 0.6326], ["O", 0.6451, 0.1022, 0.7953], ["Ga", 0.6679, 0.5375, 0.6576], ["Ga", 0.0359, 0.7165, 0.716], ["O", 0.8376, 0.1718, 0.9666], ["Ga", 0.3142, 0.8313, 0.943], ["O", 0.0086, 0.4807, 0.9624], ["O", 0.5813, 0.4707, 0.7314], ["Ga", 0.3238, 0.4214, 0.8699], ["Ga", 0.1335, 0.9593, 0.7836], ["O", 0.1696, 0.8291, 0.9642], ["O", 0.0002, 0.5091, 0.6337], ["O", 0.4988, 0.9501, 0.7483], ["Hf", 0.7618, 0.5259, 0.7561], ["Hf", 0.5068, 0.1394, 0.7686], ["O", 0.7662, 0.4646, 0.6848], ["Ga", 0.0789, 0.5232, 0.7665], ["O", 0.8295, 0.6639, 0.9625], ["Ga", 0.8439, 0.6355, 0.9247], ["O", 0.0102, 0.0109, 0.6334], ["Ga", 0.5141, 0.6337, 0.7744], ["Ga", 0.4995, 0.5513, 0.7075], ["O", 0.6579, 0.2999, 0.9621], ["Ga", 0.1604, 0.4134, 0.7067], ["Hf", 0.8234, 0.005, 0.9423], ["O", 0.3716, 0.9865, 0.9143], ["O", 0.6828, 0.4596, 0.8423], ["Hf", 0.8909, 0.6358, 0.8246], ["O", 0.4931, 0.6795, 0.7365], ["O", 0.8343, 0.2447, 0.8502], ["O", 0.8069, 0.9588, 0.7551], ["O", 0.6707, 0.8507, 0.6333], ["O", 0.497, 0.4946, 0.6322], ["O", 0.9822, 0.0089, 0.9642], ["O", 0.8706, 0.727, 0.7323], ["Ga", 0.327, 0.3634, 0.6565], ["O", 0.8507, 0.1804, 0.6354], ["O", 0.3173, 0.9794, 0.7911], ["Hf", 0.198, 0.4932, 0.9357], ["O", 0.0962, 0.0191, 0.7477], ["O", 0.6734, 0.3042, 0.745], ["O", 0.3301, 0.2516, 0.8584], ["O", 0.5249, 0.2801, 0.7996], ["O", 0.3443, 0.4643, 0.909], ["O", 0.2203, 0.8394, 0.7352], ["Hf", 0.8317, 0.3456, 0.662], ["Hf", 0.1777, 0.0122, 0.6577], ["O", 0.1373, 0.3297, 0.8572], ["O", 0.3276, 0.6713, 0.9636], ["O", 0.8299, 0.4651, 0.7966], ["O", 0.525, 0.794, 0.7938], ["O", 0.0279, 0.3556, 0.911], ["O", 0.7718, 0.1405, 0.9123], ["O", 0.5097, 0.8602, 0.6874], ["O", 0.1645, 0.8346, 0.633], ["O", 0.2237, 0.6834, 0.9135], ["O", 0.498, 0.4967, 0.9636], ["Ga", 0.988, 0.1545, 0.6622], ["O", 0.2043, 0.3034, 0.7302], ["Hf", 0.3856, 0.1153, 0.8794], ["Hf", 0.3557, 0.8262, 0.8087], ["Ga", 0.4669, 0.145, 0.9442], ["O", 0.3196, 0.6681, 0.6325], ["O", 0.9583, 0.5537, 0.7423], ["O", 0.0737, 0.8965, 0.6951], ["Hf", 0.1865, 0.2858, 0.771], ["Ga", 0.2313, 0.0116, 0.7209], ["O", 0.9952, 0.3209, 0.6837], ["Ga", 0.5243, 0.4419, 0.8141], ["O", 0.3346, 0.1649, 0.9648], ["O", 0.8187, 0.6556, 0.6334], ["O", 0.491, 0.0015, 0.6319]]}, "definitions": "The barrier for holes is the channel's valence edge less the insulator's, and that for electrons is the insulator's conduction edge less the channel's. By our own rule, the glass's valence edge passes over one filled level for every 20 anions, which in oxides usually puts it 0.2 to 0.7 eV under the highest, and with nitrogen can put it further. Its conduction edge passes over up to as many empty levels that are spread over fewer than ten atoms.", "run_times": ["r²SCAN and HSE06 on the channel's crystal (8 atoms): 8 s on 16 vCPUs (Intel Xeon).", "melt, quench and vibrations of the glass with PET-MAD, 6 runs (108 atoms): 5,828 to 6,264 s each on 4 vCPUs (AMD EPYC).", "r²SCAN relaxation of the glass in the DFT code, 6 runs (108 atoms): 236 to 1,474 s each on 16 vCPUs (AMD EPYC, Intel Xeon).", "levels of the glass in the DFT code, once with HSE06 and twice with dielectric-dependent PBE0, 6 runs (108 atoms): 441 to 980 s each on 16 vCPUs (AMD EPYC, Intel Xeon).", "melt and quench of the insulator on the channel with PET-MAD, 10 runs (288 atoms): 578 to 1,824 s each on 16 vCPUs (AMD EPYC, Intel Xeon).", "r²SCAN relaxation of the stack in the DFT code, 10 runs (384 atoms): 225 to 684 s each on 16 vCPUs (Intel Xeon)."]}